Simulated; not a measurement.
{"material": "amorphous SiO₂/largely crystalline HfO₂ with an oxide layer of 50% Ga and 50% Tc", "family": "dipole layers between amorphous silica and largely crystalline hafnia", "design": {"dopant": "Ga", "codopant": "Tc", "share": 50}, "added_cations_1e14_per_cm2": {"Ga": 3.63, "Tc": 3.63}, "method": "Learned potentials made this structure. NEP89 quenched the two films, and PET-MAD relaxed them, and then, with every mass set to 25 u, melted the middle of the stack at 5000 K, held it at 3200 K for 4.5 ps, cooled it to 1400 K in 9 ps and then to 100 K, and relaxed it. r²SCAN at 500 eV (PAW, Γ point, dipole correction) then relaxed it for up to 12 steps, towards 0.12 eV/Å. Atoms tagged 0 stayed where the potentials put them, and those tagged 2 moved as one body. The undoped stacks' and crystalline oxides' values were calculated beforehand in the DFT code, with the same PAW files. A threshold shift is the vacuum step of a blank, which is the same stack with a layer of HfO₂, less this stack's. In trials with Tc alone, no chain of bonds joined the silica to the hafnia in 8 of 11 cells. The shift of such a cell is that of two separate faces with the oxide between them, and not of a bonded gate stack.", "check_against_measurements": "This method missed its check: for six elements, differences between mean shifts were 0.32 V off, where 0.25 was allowed and predicting no change gives 0.44. That supports a large change's direction, and not its size. The other quantities are unchecked. No measured shift was compared for Ga. No measured shift was compared for Tc.", "limits": "There is no silicon channel, gate metal or fixed charge, and the layer was put at the interface by hand. The potentials have no explicit long-range electrostatics. PET-MAD's energies favour large dipoles more than r²SCAN's do, so it probably exaggerates differences between layers. The slab's free faces can set its gap. The melt's height is fixed by an assumed volume for each oxide, which the added thickness mostly repeats.", "note": "This is one small glass. Its step scatters from glass to glass by 0.6 to 1.2 V, depending on the layer, so only the mean of many is a prediction. A state's shares are as the DFT code divides it among the atoms, and another division would give other shares.", "zero_of_the_shifts": "The blank only adds HfO₂ to HfO₂, which should shift nothing, yet its vacuum step lies 0.26 ± 0.05 V from that of the stack with no layer, for an unknown cause. So the zero of these shifts is unsure by about that much, and those from the blank were mostly more negative than the measured ones. This layer's mean shift is negative from the blank and positive from the stack with no layer, so the calculation doesn't show which way it moves a threshold.", "threshold_shift_of_all_cells_V": {"mean": -0.066, "standard_error": 0.079, "cells": 108, "mean_from_the_stack_with_no_layer": 0.228}, "r2SCAN": {"vacuum_step_hafnia_less_silica_eV": -1.95, "slab_gap_eV": 1.772, "highest_filled_state_shares": {"O": 0.96, "Si": 0.04, "Hf": 0.0, "Ga": 0.0, "Tc": 0.0}, "lowest_empty_state_shares": {"O": 0.5, "Si": 0.0, "Hf": 0.01, "Ga": 0.01, "Tc": 0.48}, "threshold_shift_V": 0.121, "largest_force_left_eV_per_angstrom": 0.443, "dopants": {"Ga": {"effective_coordination_number": 4.21, "oxygen_bond_angstrom": 1.86, "share_of_its_oxygens_on_Si": 0.13, "share_of_its_oxygens_on_Hf": 0.33}, "Tc": {"effective_coordination_number": 3.92, "oxygen_bond_angstrom": 1.715, "share_of_its_oxygens_on_Si": 0.0, "share_of_its_oxygens_on_Hf": 0.25}}, "Si_O_Si_bridges": 47, "oxygens_on_one_Si": 2, "O_O_bonds": 0}, "structure_from_the_learned_potentials": {"cell_angstrom": [10.5, 10.5, 30.0], "elements": "O O Si O O Si O O O O Si Si O Si O O Si Si Si O Si O O O Si Si O O O O Si Si O O O O Si O O O O O Si O Si Si O Si O O O O Si O O O O O O O O Si O Si Si Si O O Si O O O O O Hf O O O O O O Hf Hf Hf Hf O Hf Hf O O O O O O O Hf O Hf O O O O O O Hf O Hf Hf O O Hf O Hf O O O O O Hf Hf Hf O O Hf O O O Hf O O O Hf Hf O O Hf O O O O Hf Hf O O O Ga O O O Ga Tc O O O O O O Tc Ga O O Ga O O O O O O Tc O O Tc", "tags": "1001110011011110011100101001010001101000000101000011000101100111111101012112212121111221111122222121122112221122212211111111222211122122121122221111111111111111111111111111", "positions_angstrom": [[9.883, 5.523, 10.504], [4.109, 6.675, 7.161], [1.584, 4.051, 7.684], [9.38, 10.089, 11.919], [7.238, 5.95, 10.82], [0.664, 4.529, 10.6], [2.352, 7.379, 5.408], [8.678, 5.124, 7.302], [4.8, 10.468, 9.97], [8.622, 3.544, 9.36], [1.629, 8.667, 6.129], [8.745, 6.172, 11.48], [6.473, 0.83, 19.301], [1.72, 9.05, 9.262], [6.637, 10.187, 11.85], [1.655, 8.47, 7.755], [7.398, 9.168, 8.218], [2.82, 8.354, 11.88], [8.037, 10.388, 11.029], [10.222, 7.503, 15.041], [3.836, 0.393, 5.986], [2.869, 3.189, 7.216], [3.286, 6.939, 12.564], [0.127, 3.354, 7.52], [3.328, 5.519, 11.717], [7.943, 5.652, 5.938], [7.91, 9.407, 5.118], [0.256, 8.982, 9.925], [6.96, 10.434, 7.297], [2.73, 8.212, 10.245], [5.672, 6.67, 7.581], [6.789, 10.482, 5.676], [5.194, 10.15, 5.436], [2.202, 0.104, 9.317], [4.835, 1.557, 12.065], [5.534, 3.272, 6.343], [10.34, 8.845, 11.494], [0.074, 8.82, 5.641], [6.182, 8.06, 8.277], [6.534, 6.389, 6.25], [7.602, 4.289, 5.065], [2.514, 9.981, 5.734], [3.943, 3.288, 5.987], [3.642, 2.277, 9.877], [9.007, 8.393, 5.843], [5.066, 0.008, 11.581], [3.984, 0.674, 7.592], [2.973, 6.073, 6.155], [8.116, 2.613, 6.968], [3.692, 1.853, 5.232], [10.494, 3.101, 11.065], [1.582, 4.361, 9.272], [9.042, 3.619, 7.816], [3.614, 4.779, 5.333], [7.008, 1.477, 5.032], [4.493, 5.901, 10.628], [8.846, 6.849, 5.29], [1.727, 5.29, 11.553], [7.992, 3.208, 12.074], [8.65, 8.45, 7.442], [5.913, 5.393, 8.549], [3.656, 0.806, 9.162], [8.367, 1.335, 10.436], [8.876, 2.815, 10.802], [4.503, 2.869, 11.16], [5.92, 5.238, 10.161], [9.238, 7.689, 11.605], [6.303, 4.561, 14.482], [7.038, 2.917, 5.802], [7.854, 9.475, 9.706], [1.665, 5.462, 6.906], [5.786, 3.653, 10.525], [0.452, 5.915, 24.962], [1.132, 4.232, 19.299], [2.546, 4.152, 20.808], [8.092, 7.657, 22.953], [5.372, 0.661, 23.148], [2.239, 2.12, 17.282], [8.136, 2.405, 24.907], [3.993, 9.375, 21.031], [0.446, 2.416, 24.967], [5.367, 9.603, 19.456], [2.55, 7.574, 20.78], [10.434, 5.915, 19.672], [5.215, 5.796, 19.564], [0.445, 9.418, 24.968], [6.844, 4.156, 24.534], [7.705, 7.698, 20.848], [9.224, 9.441, 21.309], [3.948, 0.895, 19.228], [3.504, 6.878, 19.094], [4.594, 8.143, 15.602], [8.092, 4.154, 22.949], [8.136, 9.402, 24.913], [5.371, 4.161, 23.144], [1.594, 7.667, 24.539], [0.122, 0.663, 23.151], [2.58, 0.582, 20.832], [2.842, 7.672, 22.952], [3.969, 2.36, 21.336], [9.36, 0.685, 19.386], [8.092, 0.653, 22.955], [5.371, 7.664, 23.146], [9.264, 2.456, 21.261], [5.286, 2.485, 19.776], [0.119, 7.666, 23.152], [4.256, 2.412, 23.434], [6.842, 7.657, 24.537], [6.427, 4.106, 19.281], [5.989, 10.265, 14.565], [1.592, 0.666, 24.542], [8.141, 5.901, 24.908], [9.507, 2.41, 23.436], [6.721, 2.445, 21.209], [5.695, 2.409, 24.962], [2.888, 9.418, 24.912], [1.422, 0.271, 18.974], [1.423, 9.399, 21.102], [7.82, 4.196, 20.861], [10.434, 9.346, 19.641], [10.407, 2.533, 19.532], [1.454, 2.287, 20.858], [3.989, 5.899, 21.296], [7.906, 0.71, 20.838], [2.843, 4.164, 22.948], [2.893, 5.916, 24.903], [2.89, 2.419, 24.91], [9.509, 5.91, 23.435], [10.372, 9.01, 17.319], [9.077, 7.682, 19.413], [6.692, 5.909, 21.036], [9.505, 9.413, 23.439], [6.841, 0.656, 24.539], [6.735, 9.511, 21.02], [5.699, 5.91, 24.958], [4.26, 5.913, 23.43], [9.213, 5.893, 21.313], [0.121, 4.161, 23.15], [1.416, 5.908, 21.135], [3.834, 9.165, 17.948], [1.597, 4.164, 24.537], [4.255, 9.413, 23.437], [5.694, 9.409, 24.965], [2.842, 0.67, 22.955], [3.934, 4.054, 19.379], [2.848, 0.312, 17.791], [7.682, 4.349, 16.94], [1.086, 7.643, 19.307], [5.147, 6.013, 17.304], [3.782, 7.355, 17.32], [3.153, 3.222, 16.257], [2.117, 7.482, 16.405], [8.733, 5.693, 13.013], [6.265, 9.734, 17.218], [2.549, 4.779, 16.45], [10.281, 6.13, 17.41], [4.887, 3.24, 16.684], [5.152, 9.761, 15.913], [7.777, 4.273, 13.494], [1.266, 8.741, 12.328], [3.819, 0.445, 16.102], [5.931, 4.811, 16.192], [7.557, 1.641, 16.431], [9.164, 4.184, 19.365], [9.026, 3.295, 14.763], [2.962, 2.818, 14.651], [3.958, 9.492, 12.257], [6.102, 7.714, 19.375], [8.588, 2.959, 16.401], [3.774, 3.98, 12.116], [9.996, 2.6, 17.339], [0.371, 7.529, 16.573]]}, "structure_after_r2SCAN": {"cell_angstrom": [10.5, 10.5, 30.0], "elements": "O O Si O O Si O O O O Si Si O Si O O Si Si Si O Si O O O Si Si O O O O Si Si O O O O Si O O O O O Si O Si Si O Si O O O O Si O O O O O O O O Si O Si Si Si O O Si O O O O O Hf O O O O O O Hf Hf Hf Hf O Hf Hf O O O O O O O Hf O Hf O O O O O O Hf O Hf Hf O O Hf O Hf O O O O O Hf Hf Hf O O Hf O O O Hf O O O Hf Hf O O Hf O O O O Hf Hf O O O Ga O O O Ga Tc O O O O O O Tc Ga O O Ga O O O O O O Tc O O Tc", "tags": "1001110011011110011100101001010001101000000101000011000101100111111101012112212121111221111122222121122112221122212211111111222211122122121122221111111111111111111111111111", "positions_angstrom": [[9.974, 5.506, 10.343], [4.109, 6.675, 7.161], [1.584, 4.051, 7.684], [9.388, 9.932, 11.974], [7.325, 5.889, 10.79], [0.747, 4.528, 10.558], [2.352, 7.379, 5.408], [8.678, 5.124, 7.302], [4.856, 10.482, 9.945], [8.634, 3.484, 9.362], [1.629, 8.667, 6.129], [8.852, 6.031, 11.411], [6.695, -0.325, 19.128], [1.745, 9.013, 9.274], [6.737, 10.333, 11.805], [1.655, 8.47, 7.755], [7.398, 9.168, 8.218], [2.903, 8.342, 11.863], [8.152, 10.336, 10.977], [10.488, 6.332, 14.875], [3.836, 0.393, 5.986], [2.869, 3.189, 7.216], [3.349, 6.93, 12.575], [0.127, 3.354, 7.52], [3.38, 5.512, 11.724], [7.943, 5.652, 5.938], [7.91, 9.407, 5.118], [0.294, 8.892, 9.972], [6.96, 10.434, 7.297], [2.781, 8.173, 10.236], [5.672, 6.67, 7.581], [6.789, 10.482, 5.676], [5.194, 10.15, 5.436], [2.233, 0.066, 9.36], [4.849, 1.551, 12.07], [5.534, 3.272, 6.343], [10.406, 8.735, 11.543], [0.074, 8.82, 5.641], [6.182, 8.06, 8.277], [6.534, 6.389, 6.25], [7.602, 4.289, 5.065], [2.514, 9.981, 5.734], [3.943, 3.288, 5.987], [3.665, 2.266, 9.884], [9.007, 8.393, 5.843], [5.141, 0.026, 11.547], [3.984, 0.674, 7.592], [2.973, 6.073, 6.155], [8.116, 2.613, 6.968], [3.692, 1.853, 5.232], [10.598, 3.091, 11.019], [1.684, 4.34, 9.263], [9.042, 3.619, 7.816], [3.614, 4.779, 5.333], [7.008, 1.477, 5.032], [4.569, 5.889, 10.667], [8.846, 6.849, 5.29], [1.778, 5.3, 11.538], [8.096, 2.72, 11.97], [8.65, 8.45, 7.442], [5.913, 5.393, 8.549], [3.674, 0.793, 9.162], [8.786, 1.112, 10.196], [9.047, 2.627, 10.682], [4.528, 2.859, 11.16], [5.974, 5.214, 10.155], [9.389, 7.507, 11.746], [6.579, 4.077, 14.334], [7.038, 2.917, 5.802], [7.837, 9.352, 9.738], [1.665, 5.462, 6.906], [5.83, 3.636, 10.554], [0.635, 4.746, 24.781], [1.322, 3.072, 19.095], [2.722, 2.973, 20.617], [8.275, 6.488, 22.772], [5.554, -0.508, 22.967], [2.465, 0.905, 16.938], [8.319, 1.236, 24.726], [4.189, 8.223, 20.838], [0.629, 1.246, 24.786], [5.592, 8.439, 19.295], [2.722, 6.416, 20.617], [10.624, 4.759, 19.482], [5.4, 4.638, 19.426], [0.628, 8.249, 24.787], [7.027, 2.987, 24.354], [7.911, 6.536, 20.663], [9.421, 8.282, 21.11], [4.166, -0.244, 19.034], [3.729, 5.797, 18.959], [4.863, 6.942, 15.47], [8.275, 2.985, 22.768], [8.319, 8.233, 24.732], [5.554, 2.992, 22.964], [1.777, 6.498, 24.358], [0.304, -0.506, 22.97], [2.778, -0.585, 20.628], [3.025, 6.503, 22.771], [4.141, 1.184, 21.163], [9.586, -0.469, 19.182], [8.275, -0.516, 22.774], [5.554, 6.495, 22.966], [9.461, 1.302, 21.059], [5.493, 1.318, 19.644], [0.302, 6.497, 22.971], [4.439, 1.243, 23.253], [7.025, 6.488, 24.357], [6.609, 2.945, 19.142], [6.333, 8.923, 14.338], [1.775, -0.503, 24.361], [8.324, 4.732, 24.727], [9.69, 1.242, 23.255], [6.921, 1.273, 21.061], [5.878, 1.24, 24.781], [3.07, 8.248, 24.731], [1.69, -0.951, 18.744], [1.603, 8.246, 20.918], [8.009, 3.04, 20.689], [10.646, 8.185, 19.431], [10.574, 1.4, 19.307], [1.633, 1.103, 20.61], [4.165, 4.73, 21.126], [8.127, -0.453, 20.653], [3.026, 2.995, 22.768], [3.076, 4.747, 24.722], [3.073, 1.25, 24.73], [9.692, 4.741, 23.255], [10.604, 7.834, 17.131], [9.282, 6.523, 19.225], [6.88, 4.756, 20.88], [9.688, 8.244, 23.258], [7.024, -0.513, 24.358], [6.936, 8.354, 20.851], [5.882, 4.741, 24.778], [4.442, 4.744, 23.249], [9.398, 4.738, 21.126], [0.304, 2.992, 22.97], [1.599, 4.737, 20.94], [4.115, 8.049, 17.72], [1.78, 2.995, 24.356], [4.438, 8.244, 23.256], [5.877, 8.24, 24.784], [3.025, -0.499, 22.774], [4.127, 2.889, 19.218], [3.121, -0.822, 17.564], [7.608, 2.918, 16.728], [1.288, 6.474, 19.111], [5.267, 4.831, 17.195], [4.003, 6.243, 17.18], [3.14, 1.955, 15.688], [2.349, 6.223, 16.27], [8.919, 5.285, 12.83], [6.577, 8.565, 17.026], [2.34, 3.421, 15.78], [10.444, 4.966, 17.231], [4.874, 2.241, 15.946], [5.475, 8.558, 15.712], [8.041, 3.833, 13.348], [1.356, 8.717, 12.347], [4.202, -0.696, 15.88], [6.02, 3.779, 15.954], [8.059, 0.452, 15.572], [9.338, 3.04, 19.171], [9.301, 2.729, 14.586], [2.849, 1.318, 14.181], [4.07, 9.46, 12.219], [6.331, 6.556, 19.196], [8.807, 1.886, 16.011], [3.799, 3.965, 12.136], [10.125, 1.534, 17.083], [0.602, 6.343, 16.412]]}, "run_times": ["melt and quench of 2 cells with the learned potential PET-MAD, 64 runs (172 atoms): 3,094 to 6,171 s each on 4 vCPUs (AMD EPYC, Intel Xeon).", "r²SCAN relaxation, 128 runs (172 atoms): 133 to 1,219 s each on 16 vCPUs (AMD EPYC, Intel Xeon).", "HSE06 single point, 4 runs (172 atoms): 680 to 1,584 s each on 16 vCPUs (AMD EPYC, Intel Xeon)."]}